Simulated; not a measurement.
{"formula": "Ti6RhAs2", "space_group": "P-62m", "property": "relaxed structure and formation energy", "method": {"name": "r²SCAN", "program": "dft", "known_error": "On compounds other than oxides and halides in our tests, it missed measured formation enthalpies by 0.06 eV per atom and volumes by 1.6% on average. Its competing phases and elements may have used any of our builds. Put on one zero, their energies agreed within 0.13 meV per atom in nine of ten, but about one magnetic run in fifty ended in another state."}, "notes": ["A learned potential took the relaxation's first steps, and DFT finished it. No distortion of lower symmetry was looked for, except any that an order of spins or orbitals brings, so the crystal may be unstable against one.", "The hull is built from a list of measured and predicted phases of these elements, in the same method. Most of those were relaxed by a learned potential and then loosely by DFT, which in a few left the potential's cell as it was.", "In our tests the cohesive energies of 22 transition metals missed by 0.4 eV per atom on average, and a compound carries its elements' errors in proportion.", "The states at the Fermi level are averaged over about 0.1 eV.", "A label such as Ti1 counts that element's sites, in the structure's order.", "The formation energy is relative to ω-Ti (lower in r²SCAN than its usual form), fcc Rh and black As (not its usual form).", "Our list of phases has no other structure of this formula, so none was compared."], "values": {"formation_energy_eV_per_atom": -0.786, "energy_above_hull_meV_per_atom": 62, "cohesive_energy_eV_per_atom": 5.15, "band_gap_eV": 0.0, "states_at_fermi_level_per_eV_per_atom": 0.78, "unenhanced_sommerfeld_coefficient_mJ_per_K2_per_mol_of_atoms": 1.83, "density_g_per_cm3": 6.21, "volume_Å3_per_atom": 16.05, "magnetic_order": "none", "dimensions_of_bonding": 3, "is_polar": false, "nearest_neighbours_Å": {"Ti–Rh": 2.49, "Ti–As": 2.65}, "neighbours": {"Ti1": "4 As at 2.71 Å, 8 Ti (2 at 2.85, 4 at 3.05 and 2 at 3.35 Å) and 1 Rh at 2.92 Å", "Ti2": "2 Rh at 2.49 Å, 2 As at 2.65 Å and 10 Ti at 2.85 to 3.35 Å", "Rh": "9 Ti (6 at 2.49 and 3 at 2.92 Å)", "As": "9 Ti (3 at 2.65 and 6 at 2.71 Å)"}, "shortest_distances_of_other_pairs_Å": {"Rh–Rh": 3.35}, "lowest_mixture_of_other_formulas": [{"formula": "Ti2As", "space_group": "Pnma", "share_of_atoms": 0.667, "formation_energy_eV_per_atom": -0.938, "structure_is_from": "OQMD"}, {"formula": "Ti2Rh", "space_group": "I4/mmm", "share_of_atoms": 0.333, "formation_energy_eV_per_atom": -0.667, "structure_is_from": "the Materials Project"}], "energy_above_that_mixture_meV_per_atom": 62}, "structure": {"cell": {"a": 7.055, "c": 3.351}, "sites": [["Ti", "3f", 0.4132, 0, 0], ["Ti", "3g", 0.7397, 0, 0.5], ["Rh", "1a", 0, 0, 0], ["As", "2d", "1/3", "2/3", 0.5]], "relaxed_in": "r²SCAN", "before_relaxation": {"source": "a calculated one from the Alexandria database", "space_group": "P-62m", "cell": {"a": 7.097, "c": 3.345}, "sites": [["Ti", "3f", 0.4129, 0, 0], ["Ti", "3g", 0.7374, 0, 0.5], ["Rh", "1a", 0, 0, 0], ["As", "2d", "1/3", "2/3", 0.5]]}}, "notes_on_the_results": {"notes": ["Through its 4 As, Ti1 shares edges with 8 Ti, and corners with 16 Ti (Ti–As–Ti 70 to 142°). Through its 2 As, Ti2 shares edges with 2 Ti, and corners with 12 Ti (Ti–As–Ti 70 to 142°). That count leaves out Rh.", "No lower state came from starting with parallel or opposed spins. The first, coarse run had moments, which died in the relaxation."]}, "run_times": {"relaxation_and_ground_state": ["The learned potential PET-MAD, first guess at the structure, which DFT may not use (9 atoms): 12 s on 4 vCPUs (AMD EPYC).", "r²SCAN single point, 16 runs (9 atoms): from 33 s (275 k-points, light settings) to 2.0 min (275 k-points, spin-polarised, light settings) on 4 vCPUs (Intel Xeon), summing to 19 min.", "r²SCAN single point, 3 runs (18 atoms, spin-polarised, light settings): from 18 s to 40 s (both of those: 150 k-points) on 16 vCPUs (Intel Xeon), summing to 90 s.", "r²SCAN relaxation, 2 runs (9 atoms, 297 k-points, spin-polarised, 7 steps): 37 to 47 s each on 16 vCPUs (Intel Xeon).", "r²SCAN single point with band energies (9 atoms, 432 k-points, bands at 162 k-points): 8 s on 16 vCPUs (AMD EPYC).", "Together these used 2.1 vCPU-hours."]}}